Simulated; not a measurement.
{"formula": "MgZnNiMnTi4O12", "space_group": "P1", "property": "band gap and magnetic moments under pressure", "method": {"name": "r²SCAN+U (U = 2.4 eV on Ni, 1.7 eV on Mn and 1.4 eV on Ti), from cells of slightly less and more volume with the shape and atoms relaxed, at 0 K", "program": "dft", "known_error": "In our tests of r²SCAN on nine mostly stiff crystals without moments, the gap's dE/d ln V was on average 1.0 eV from the measured one and its dE/dP 7 meV per GPa, though a soft crystal's error per GPa can be many times that, and those tests say nothing of a magnet's slopes."}, "notes": ["The remaining notes are on the crystal's structure and ground state.", "In our tests on oxides, the gap in r²SCAN with a U missed measured ones by 0.5 eV on average, and was about as often too wide as too narrow.", "r²SCAN+U can choose the wrong magnetic order, or give one to a crystal that really has none."], "structure": {"cell": {"a": 5.082, "b": 5.494, "c": 8.808, "alpha": 105.41, "beta": 90.03, "gamma": 117.49}, "sites": [["Mg", "1a", -0.0001, -0.0001, 0.0005], ["Zn", "1a", 0.5075, 0.0196, 0.4975], ["Ni", "1a", 0.4415, 0.884, 0.1451], ["Mn", "1a", 0.9271, 0.8582, 0.6388], ["Ti", "1a", 0.1817, 0.3762, 0.3919], ["Ti", "1a", 0.2511, 0.501, 0.7512], ["Ti", "1a", 0.69, 0.3724, 0.8936], ["Ti", "1a", 0.7467, 0.5006, 0.2434], ["O", "1a", 0.0075, 0.675, 0.8016], ["O", "1a", 0.0301, 0.6711, 0.4262], ["O", "1a", 0.4113, 0.2052, 0.7072], ["O", "1a", 0.4272, 0.198, 0.3436], ["O", "1a", 0.4602, 0.1962, 0.0389], ["O", "1a", 0.4611, 0.6721, 0.6007], ["O", "1a", 0.5019, 0.6729, 0.2923], ["O", "1a", 0.5336, 0.6765, 0.9352], ["O", "1a", 0.8995, 0.1936, 0.2063], ["O", "1a", 0.9339, 0.1998, 0.8477], ["O", "1a", 0.9579, 0.2023, 0.5388], ["O", "1a", 0.9773, 0.6753, 0.1003]], "relaxed_in": "r²SCAN+U (U = 2.4 eV on Ni, 1.7 eV on Mn and 1.4 eV on Ti)", "starting_structure": "a calculated one from the Materials Project"}, "values": {"gap_slope_with_pressure_meV_per_GPa": -18.9, "gap_slope_with_log_volume_eV": 3.46, "least_direct_gap_slope_with_log_volume_eV": 3.39, "log_moment_slope_with_log_volume": 0.06, "hydrostatic_bulk_modulus_GPa": 183}, "ground_state": {"method": "r²SCAN+U", "program": "dft", "energy_above_hull_meV_per_atom": 12, "band_gap_eV": 2.46, "magnetic_order": "antiferromagnetic"}, "notes_on_the_results": {"notes": ["With 2% less and more volume (steps of 0.02 in ln V), and the shape and atoms relaxed, in the same magnetic order, the pressure changes by +3.83 and −3.50 GPa, which is a bulk modulus of 183 GPa. Each 1% of volume changes a by 0.26%, b by 0.41% and c by 0.27%, and the angles too.", "The r²SCAN+U gap changes by −69 meV when squeezed and by +69 meV when stretched, so dE/d ln V is 3.46 eV and dE/dP is −18.9 meV per GPa.", "The least direct gap changes by −67 meV when squeezed and by +68 meV when stretched, so its dE/d ln V is 3.39 eV and its dE/dP is −18.5 meV per GPa.", "The integral of the spin density's size, which is 0.35 μB per atom, changes by −0.12% when squeezed and by +0.11% when stretched, so d ln m/d ln V is 0.06."]}, "run_times": {"this_property": ["r²SCAN+U relaxation in a fixed cell, 9 runs (40 atoms, 96 k-points, spin-polarised): from 2.0 min (2 steps) to 4.3 min (5 steps) on 16 vCPUs, summing to 32 min.", "r²SCAN+U single point with band energies, 3 runs (40 atoms, 96 k-points, spin-polarised): from 2.1 min (bands at 48 k-points) to 2.5 min (bands at 78 k-points) on 16 vCPUs (AMD EPYC), summing to 6.6 min.", "Together these used 10 vCPU-hours."]}}